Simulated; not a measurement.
{"formula": "AgMg2InS4", "space_group": "I-42m", "property": "point defect", "of": {"defect": "Li on Mg's site"}, "method": {"name": "HSE06 supercell at one k-point, with the atoms held where r²SCAN left them after a search in PBEsol, and corrected for its size", "program": "VASP 6.6.1, with our DFT code for the band gap and the permittivities, and pydefect 0.10.1 for the correction", "known_error": "Only two deep acceptors' levels were checked, which were 0.06 and 0.13 eV deeper than measured; it binds localised holes less deeply than our study in r²SCAN, by up to 2 eV in the widest gaps."}, "notes": ["Charges from +3 to −1 were calculated, in a supercell of 48 atoms whose images lie 10.8 Å apart. There, at one mean-value k-point, away from Γ, VASP relaxed 15 defect structures with PBEsol, and then, with r²SCAN, the best at each charge that the defect held. A relaxation stops, often at its first step in the second functional, once it is predicted to gain under 4 meV more in the first or 8 meV in the second, and that gain is counted. One that runs out of steps may have up to 50 meV left. The size correction (after Kumagai and Oba) uses a static permittivity of 7.4 to 7.6 by axis.", "This Li has no valence electron left to give once the defect's charge is −1, so at +1 the further holes are on the host's atoms. Only the nearest neighbours are listed, so longer bonds may be left out.", "The remaining notes are on the crystal's structure and ground state.", "r²SCAN puts Cu's and Ag's filled d levels too high, so such a compound's gap is typically 0.6 to 1.1 eV too narrow, and can close."], "caution": "Some of these results are doubtful; see the notes after them.", "structure": {"cell": {"a": 5.797, "c": 11.238}, "sites": [["Ag", "2a", 0, 0, 0], ["Mg", "4d", 0, 0.5, 0.25], ["In", "2b", 0, 0, 0.5], ["S", "8i", 0.2429, 0.2429, 0.3698]], "relaxed_in": "r²SCAN", "starting_structure": "a calculated one from the Alexandria database"}, "values": {"host_band_gap_eV": 2.82, "stable_charges": null, "transition_levels": [{"charges": "+1/0", "above_valence_band_eV": null, "below_conduction_band_eV": null}, {"charges": "0/-1", "above_valence_band_eV": null, "below_conduction_band_eV": null}]}, "ground_state": {"method": "r²SCAN", "program": "our DFT code", "energy_above_hull_meV_per_atom": 15, "magnetic_order": "none"}, "notes_on_the_results": {"notes": ["VASP then ran HSE06 on three of the defect's structures and on the perfect cell, with the atoms held. Those are the states that were stable in r²SCAN or might become so, and the hybrid hasn't tested any other charge. The valence-band top is the perfect cell's highest level, moved by r²SCAN's step from its k-point to the true top, and the gap of 2.8 eV is HSE06's by our DFT code.", "As the Fermi level rises through the gap, the defect's charge seems to go from +1 to 0, then −1. (+1/0) isn't settled: at a charge of 0, the study in r²SCAN, with self-interaction taken out, traps its hole, and the hybrid binds it less than that study does, and by under 0.6 eV if at all, on a structure from that study. The charge of +1 may not be stable at all, since the state at a charge of 0 may lie lower. (0/−1) isn't settled: at a charge of 0, the study in r²SCAN, with self-interaction taken out, traps its hole, and the hybrid binds it less than that study does, and by under 0.6 eV if at all, on a structure from that study. Whatever that state's energy, the charges +1 and −1 cross 0.38 eV above the valence-band top and 2.44 eV below the conduction-band bottom, so the acceptor level is at least that deep.", "Counting from the valence-band top, the study from r²SCAN's energies, in the same gap, has (0/−1) at 0.80 eV. That study's energy at a charge of 0 isn't plain r²SCAN's, whose self-interaction tends to spread a carrier. The trapped hole's energy is taken from its orbital, as calculated in the same structure without that carrier.", "At a charge of −1, it has 4 S at 2.43 Å, where Mg had 4 S at 2.45 Å. At a charge of +1, it has 4 S at 2.29 to 2.47 Å, where Mg had 4 S at 2.45 Å, and lies 0.5 Å off the site, and 2 S atoms have moved 0.9 to 1.1 Å off their sites, and two S have formed a bond of 2.11 Å.", "With self-interaction taken out, the study in r²SCAN traps a hole 0.80 eV from the valence-band top, at a charge of 0. Methods can differ by half an eV or more on such a carrier, even on one structure.", "These further numbers aren't settled. A state at a charge of 0 isn't counted, since a carrier is bound less than in r²SCAN with its self-interaction taken out. If it is counted, then by HSE06's own states, at +1, 0 and −1, (+1/0) lies 0.33 eV above the valence-band top, and (0/−1) lies 0.43 eV above the valence-band top.", "No starting structure put a second hole into the first one's distortion, so a state with two may lie lower than any here, which would deepen its level or add one.", "HSE06 often makes so wide a gap too narrow, by a few tenths of an eV or, in the widest, by over 2 eV, so levels may lie further from one edge or both than is given, and one just inside the true gap may be missed."]}, "run_times": {"this_property": ["Our DFT code, r²SCAN single point (8 atoms, 75 k-points): 7 s on 4 vCPUs (AMD EPYC).", "Our DFT code, HSE06 single point (8 atoms, 75 k-points): 27 s on 16 vCPUs (AMD EPYC).", "Our DFT code, r²SCAN single point with band energies (8 atoms, 5×5×5 k-mesh, bands at 4 k-points): 8 s on 4 vCPUs (AMD EPYC).", "Our DFT code, r²SCAN DFPT Γ-point phonons, permittivity and Born charges with their ground state (8 atoms, 75 k-points, further k-points of its own for the field's response): 19 s on 16 vCPUs (AMD EPYC).", "pydefect, finite-size charge corrections, 21 runs: 2 to 3 s each on 4 vCPUs (AMD EPYC), summing to 47 s.", "Its runs, timed or not, include those on the perfect crystal, and the semilocal search for the defect's structures."]}}